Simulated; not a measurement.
{"formula": "Ag4SeF2", "space_group": "Fdd2", "property": "quasiparticle band gap", "method": {"name": "G₀W₀ from HSE06 with the DFT code's correction for the incomplete basis, without phonons or spin–orbit coupling", "program": "The DFT code, with the basis correction from", "known_error": "In our tests on 27 compounds of Ag, G₀W₀ from HSE06 with the basis correction and the self-energy's diagonal alone missed 14 measured band gaps by 0.3 eV on average (by 11% in the median) and by 0.8 at worst, and was too wide in 13 and too narrow in 1. It lay from 0.01 eV above to 1.25 eV above the 13 measured optical gaps, which excitons can lower, and differed from them by 20% in the median. Spin–orbit coupling was included in 1 of those tests."}, "notes": ["Coordinates of k are in the reciprocal axes of the conventional cell.", "The remaining notes are on the crystal's structure and ground state.", "r²SCAN puts Cu's and Ag's filled d levels too high, so such a compound's gap is typically 0.6 to 1.1 eV too narrow, and can close."], "caution": "Some of these results are doubtful; see the notes after them.", "structure": {"cell": {"a": 9.685, "b": 13.895, "c": 7.446}, "sites": [["Ag", "16b", 0.0835, 0.0901, 0], ["Ag", "16b", 0.1172, 0.1652, 0.6313], ["Se", "8a", 0, 0, 0.7146], ["F", "16b", 0.1121, 0.0766, 0.3107]], "relaxed_in": "r²SCAN", "starting_structure": "a calculated one from the Alexandria database"}, "values": {"band_gap_eV": 0.87, "gap_type": "indirect, but nearly direct", "valence_top_at": "near k = (0, 0, 0.78)", "conduction_bottom_at": "Γ", "least_direct_gap_eV": 0.91, "least_direct_gap_at": "Γ", "numerical_error_eV": 0.26, "quasiparticle_weight_at_valence_top": 0.75, "quasiparticle_weight_at_conduction_bottom": 0.77, "gap_between_the_same_states_in_HSE06_eV": 0.46, "gap_between_the_same_states_with_bare_exchange_eV": 5.3}, "ground_state": {"method": "r²SCAN", "program": "dft", "energy_above_hull_meV_per_atom": 16, "band_gap_eV": 0.0, "magnetic_order": "none"}, "notes_on_the_results": {"notes": ["Other k-points, in another valley or along a flat band, lie so near an edge in energy that whether the gap is direct is too close to tell. Taken at face value, the valence band is 0.03 eV lower at Γ than at a point near k = (0, 0, 0.78).", "On 64 k-points, with the screening and the empty bands cut off at 100 eV, G₀W₀'s gap is an unconverged 0.59 eV between the final edge states. Extrapolating the mesh, from 32 and 64 points, changes that by +0.05 eV. The DFT code's own correction for the incomplete basis, taken from two further runs on 32 k-points, one without it and one with it and with the program's own choice of bands and screening cutoff, changes it by +0.23 eV. An edge lies between the mesh's points, where the correction is interpolated. The numerical error is about ±0.26 eV, mostly from the basis. The basis's share of that error isn't measured for this crystal, but is taken as 40% of the correction, and at least 0.25 eV.", "The compact d levels of Ag converge very slowly with the basis in GW, so where they form a band edge, the gap rests on the DFT code's correction for that basis, and may be off by a few tenths of an eV.", "As is usual, this G₀W₀ takes only the self-energy's diagonal, and linearises the quasiparticle equation. The weights Z are from the runs without the basis correction.", "The DFT code gives the quasiparticle levels and their correction for the basis, and our own scripts extrapolate them in k-points and interpolate them onto a denser mesh of k-points."]}, "run_times": {"this_property": ["G₀W₀@HSE06 quasiparticle energies with their ground state (14 atoms, 12 k-points, 675 bands, 100 eV screening cutoff): 3.0 min on 4 vCPUs (Intel Xeon).", "G₀W₀@HSE06 quasiparticle energies with their ground state (14 atoms, 32 k-points, 675 bands, 100 eV screening cutoff): 65 s on 16 vCPUs (AMD EPYC).", "G₀W₀@HSE06 quasiparticle energies with their ground state (14 atoms, 4×4×4 k-mesh, 675 bands, 100 eV screening cutoff): 1.9 min on 60 vCPUs (Intel Xeon).", "r²SCAN single point with band energies, 2 runs (14 atoms, 189 k-points): 45 s (bands at 3 k-points) and 52 s (bands at 4 k-points) on 4 vCPUs (Intel Xeon).", "G₀W₀@HSE06 quasiparticle energies without the basis correction, with their ground state (14 atoms, 32 k-points, 675 bands, 100 eV screening cutoff): 12 min on 4 vCPUs (Intel Xeon).", "G₀W₀@HSE06 quasiparticle energies with the basis correction, with their ground state (14 atoms, 32 k-points, 456 bands, 100 eV screening cutoff): 12 min on 4 vCPUs (Intel Xeon).", "Together these used 4.1 vCPU-hours."]}}